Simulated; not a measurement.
{"formula": "CuMg2InS4", "space_group": "I-42m", "property": "point defect", "of": {"defect": "S vacancy"}, "method": {"name": "HSE06 supercell at one k-point, with the atoms held where r²SCAN left them after a search in PBEsol, and corrected for its size", "program": "VASP 6.6.1, with our DFT code for the band gap and the permittivities, and pydefect 0.10.1 for the correction", "known_error": "Seven anion vacancies' levels were 0.5 eV from measured ones on average."}, "notes": ["Charges from +2 to −4 were calculated, in a supercell of 48 atoms whose images lie 10.5 Å apart. There, at one mean-value k-point, away from Γ, VASP relaxed 21 defect structures with PBEsol, and then, with r²SCAN, the best at each charge that the defect held. A relaxation stops, often at its first step in the second functional, once it is predicted to gain under 4 meV more in the first or 8 meV in the second, and that gain is counted. One that runs out of steps may have up to 50 meV left. The size correction (after Kumagai and Oba) uses a static permittivity of 7.9 to 8.0 by axis.", "Only the nearest neighbours are listed, so longer bonds may be left out.", "The remaining notes are on the crystal's structure and ground state.", "r²SCAN puts Cu's and Ag's filled d levels too high, so such a compound's gap is typically 0.6 to 1.1 eV too narrow, and can close."], "caution": "Some of these results are doubtful; see the notes after them.", "values": {"host_band_gap_eV": 2.4, "stable_charges": [2, 0, -2], "transition_levels": [{"charges": "+2/0", "above_valence_band_eV": 0.7, "below_conduction_band_eV": 1.7}, {"charges": "0/-2", "above_valence_band_eV": 2.39, "below_conduction_band_eV": 0.01}]}, "structure": {"cell": {"a": 5.609, "c": 11.159}, "sites": [["Cu", "2a", 0, 0, 0], ["Mg", "4d", 0, 0.5, 0.25], ["In", "2b", 0, 0, 0.5], ["S", "8i", 0.2385, 0.2385, 0.1223]], "relaxed_in": "r²SCAN", "starting_structure": "a calculated one, made by putting other elements into a structure from the Materials Project or the Crystallography Open Database and relaxing it with the learned potential PET-OMat"}, "ground_state": {"method": "r²SCAN", "program": "our DFT code", "energy_above_hull_meV_per_atom": 28, "magnetic_order": "none"}, "notes_on_the_results": {"notes": ["VASP then ran HSE06 on five of the defect's structures and on the perfect cell, with the atoms held. Those are the states that were stable in r²SCAN or might become so, and the hybrid hasn't tested any other charge. The valence-band top is the perfect cell's highest level, moved by r²SCAN's step from its k-point to the true top, and the gap of 2.4 eV is HSE06's by our DFT code.", "As the Fermi level rises through the gap, the defect's charge goes from +2 to 0, then −2. (+2/0) lies 0.70 eV above the valence-band top and 1.70 eV below the conduction-band bottom. It takes more than one electron at once (negative U), and there the charge +1 lies 0.96 eV higher. (0/−2) lies 2.39 eV above the valence-band top and 0.01 eV below the conduction-band bottom. It takes more than one electron at once (negative U), and there the charge −1 lies 0.71 eV higher.", "Counting from the valence-band top, the study from r²SCAN's energies, in the same gap, has (+2/0) at 0.66 eV; (0/−2) at 2.33 eV.", "At a charge of +2, its nearest Cu (at first 2.33 Å away) moves about 0.65 Å outwards, its 2 nearest Mg (at first 2.44 Å away) move about 0.65 Å outwards, and its nearest In (at first 2.48 Å away) moves about 0.75 Å outwards. At a charge of 0, its nearest Cu (at first 2.33 Å away) moves about 0.6 Å outwards, its 2 nearest Mg (at first 2.44 Å away) move about 0.1 Å inwards, and its nearest In (at first 2.48 Å away) moves about 0.6 Å inwards. At a charge of −2, one S atom nearby moves 2.0 Å, to lie between two empty sites, and then has 1 Cu at 2.24 Å and 4 Mg at 2.60 to 2.66 Å.", "That near the conduction-band bottom, and at so high a charge, (0/−2) may not lie in the gap at all, given the error of the correction for the cell's size. Not every starting structure settled in the search for a distortion that traps an electron at a charge of +2, so a lower state at a charge of +1 may have been missed.", "HSE06 often makes so wide a gap too narrow, by a few tenths of an eV or, in the widest, by over 2 eV, so levels may lie further from one edge or both than is given, and one just inside the true gap may be missed."]}, "run_times": {"this_property": ["Our DFT code, r²SCAN single point (8 atoms, 75 k-points): 8 s on 4 vCPUs (AMD EPYC).", "Our DFT code, HSE06 single point (8 atoms, 75 k-points): 22 s on 16 vCPUs (AMD EPYC).", "Our DFT code, r²SCAN single point with band energies (8 atoms, 5×5×5 k-mesh, bands at 4 k-points): 8 s on 4 vCPUs (AMD EPYC).", "Our DFT code, r²SCAN DFPT Γ-point phonons, permittivity and Born charges with their ground state (8 atoms, 5×5×5 k-mesh, further k-points of its own for the field's response): 29 s on 16 vCPUs (AMD EPYC).", "pydefect, finite-size charge corrections, 30 runs: 2 to 4 s each on 4 vCPUs, summing to 80 s.", "Its runs, timed or not, include those on the perfect crystal, and the semilocal search for the defect's structures."]}}